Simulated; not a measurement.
{"material": "amorphous SiO₂/largely crystalline HfO₂ with an oxide layer of 75% W and 25% Ge", "family": "dipole layers between amorphous silica and largely crystalline hafnia", "design": {"dopant": "W", "codopant": "Ge", "share": 25}, "added_cations_1e14_per_cm2": {"Ge": 1.81, "W": 5.44}, "method": "Learned potentials made this structure. NEP89 quenched the two films, and PET-MAD relaxed them, and then, with every mass set to 25 u, melted the middle of the stack at 5000 K, held it at 3200 K for 4.5 ps, cooled it to 1400 K in 9 ps and then to 100 K, and relaxed it. r²SCAN at 500 eV (PAW, Γ point, dipole correction) then relaxed it for up to 12 steps, towards 0.12 eV/Å. Atoms tagged 0 stayed where the potentials put them, and those tagged 2 moved as one body. The undoped stacks' and crystalline oxides' values were calculated beforehand in the DFT code, with the same PAW files. A threshold shift is the vacuum step of a blank, which is the same stack with a layer of HfO₂, less this stack's.", "check_against_measurements": "This method missed its check: for six elements, differences between mean shifts were 0.32 V off, where 0.25 was allowed and predicting no change gives 0.44. That supports a large change's direction, and not its size. The other quantities are unchecked. No measured shift was compared for Ge. No measured shift was compared for W.", "limits": "There is no silicon channel, gate metal or fixed charge, and the layer was put at the interface by hand. The potentials have no explicit long-range electrostatics. PET-MAD's energies favour large dipoles more than r²SCAN's do, so it probably exaggerates differences between layers. The slab's free faces can set its gap. The melt's height is fixed by an assumed volume for each oxide, which the added thickness mostly repeats.", "note": "This is one small glass. Its step scatters from glass to glass by 0.6 to 1.2 V, depending on the layer, so only the mean of many is a prediction. A state's shares are as the DFT code divides it among the atoms, and another division would give other shares.", "zero_of_the_shifts": "The blank only adds HfO₂ to HfO₂, which should shift nothing, yet its vacuum step lies 0.26 ± 0.05 V from that of the stack with no layer, for an unknown cause. So the zero of these shifts is unsure by about that much, and those from the blank were mostly more negative than the measured ones.", "threshold_shift_of_all_cells_V": {"mean": -0.291, "standard_error": 0.09, "cells": 120, "mean_from_the_stack_with_no_layer": -0.028}, "r2SCAN": {"vacuum_step_hafnia_less_silica_eV": -1.532, "slab_gap_eV": 3.33, "highest_filled_state_shares": {"O": 0.94, "Si": 0.0, "Hf": 0.05, "W": 0.0, "Ge": 0.0}, "lowest_empty_state_shares": {"O": 0.39, "Si": 0.01, "Hf": 0.03, "W": 0.57, "Ge": 0.0}, "threshold_shift_V": -0.854, "largest_force_left_eV_per_angstrom": 0.157, "dopants": {"Ge": {"effective_coordination_number": 4.07, "oxygen_bond_angstrom": 1.775, "share_of_its_oxygens_on_Si": 0.22, "share_of_its_oxygens_on_Hf": 0.56}, "W": {"effective_coordination_number": 4.09, "oxygen_bond_angstrom": 1.8, "share_of_its_oxygens_on_Si": 0.04, "share_of_its_oxygens_on_Hf": 0.64}}, "Si_O_Si_bridges": 46, "oxygens_on_one_Si": 4, "O_O_bonds": 0}, "structure_from_the_learned_potentials": {"cell_angstrom": [10.5, 10.5, 30.0], "elements": "O Si Si Si O O O Si O O O Si Si O Si O Si Si Si O Si O O Si O O O Si Si O O O O O Si O O Si O O Si O O O O Si O O Si O O O O Si O Si O O O Si Si O O Si O O O O O O O O Hf O O Hf O O O O Hf O O Hf Hf O Hf O O O Hf O Hf O O O O O Hf O Hf O O O Hf O O Hf O O Hf Hf O O Hf O O O O Hf Hf O O O O Hf O Hf O O Hf O O O Hf O O O Hf O Hf O O Hf O O O W O O W O O O W O O O O Ge O W O W W O O O O O O Ge O O", "tags": "111000111110010001101110010110011100010110000011001010110000011100100001212122111212211222111112212121112212111121222211221111222212112222221121111111111111111111111111111111", "positions_angstrom": [[4.554, 2.46, 12.087], [4.331, 3.879, 11.326], [6.412, 7.37, 9.004], [1.159, 3.825, 5.833], [6.919, 7.622, 5.849], [6.469, 1.469, 6.07], [10.029, 4.104, 9.752], [8.852, 3.511, 10.738], [10.325, 10.416, 12.349], [7.877, 0.372, 11.075], [4.972, 8.402, 13.665], [8.874, 3.632, 6.159], [10.361, 4.846, 8.334], [2.281, 9.316, 13.032], [3.841, 4.795, 5.637], [1.033, 4.197, 7.42], [7.846, 0.888, 6.748], [7.196, 1.131, 9.783], [4.691, 9.834, 9.803], [4.77, 3.497, 5.238], [6.962, 5.657, 11.507], [10.043, 0.915, 9.93], [10.002, 6.362, 15.053], [8.081, 8.376, 6.733], [1.217, 0.791, 8.07], [8.286, 4.753, 11.607], [1.856, 8.238, 7.251], [5.814, 6.965, 13.995], [0.6, 10.419, 9.265], [8.982, 2.022, 6.452], [10.392, 9.069, 8.703], [2.907, 2.545, 14.715], [5.471, 8.435, 9.717], [5.671, 4.715, 11.502], [2.26, 1.358, 6.967], [3.602, 4.779, 7.236], [3.718, 9.927, 8.461], [9.392, 0.868, 11.423], [2.317, 4.683, 5.045], [7.608, 2.721, 9.972], [3.719, 8.66, 12.57], [7.567, 8.204, 8.292], [1.594, 2.268, 5.819], [10.159, 4.002, 5.207], [4.715, 6.122, 5.316], [6.066, 3.047, 6.121], [3.116, 4.57, 12.146], [5.623, 0.677, 9.793], [0.318, 7.854, 7.726], [0.245, 6.421, 8.5], [1.598, 9.987, 10.485], [8.157, 9.908, 6.192], [2.48, 0.194, 16.16], [4.162, 3.597, 8.179], [9.416, 2.441, 11.836], [3.24, 5.816, 13.17], [7.372, 3.883, 5.597], [3.384, 2.216, 7.78], [7.768, 0.681, 8.333], [3.17, 9.232, 7.084], [5.41, 7.195, 6.325], [3.989, 3.815, 9.754], [7.051, 6.386, 10.076], [1.442, 10.339, 12.082], [5.585, 6.609, 7.84], [2.811, 0.039, 6.191], [4.114, 9.648, 11.328], [9.612, 7.793, 6.606], [8.996, 4.578, 7.481], [4.389, 8.449, 6.393], [5.712, 3.369, 7.693], [3.284, 7.133, 12.204], [4.085, 0.113, 24.526], [5.918, 9.498, 16.338], [5.557, 0.114, 23.142], [0.302, 1.97, 19.411], [2.792, 8.871, 24.899], [8.077, 7.112, 22.947], [0.249, 1.266, 14.852], [9.604, 7.65, 19.972], [8.382, 6.205, 16.351], [8.08, 3.613, 22.948], [8.1, 4.29, 16.518], [4.085, 3.614, 24.529], [6.669, 5.366, 23.433], [7.296, 8.85, 21.32], [0.282, 5.831, 19.462], [5.552, 7.115, 23.139], [10.486, 1.863, 24.95], [10.485, 8.865, 24.952], [5.32, 2.011, 19.632], [1.325, 2.088, 21.188], [7.886, 3.766, 20.744], [6.948, 1.91, 21.285], [9.112, 5.305, 20.405], [2.832, 0.115, 22.941], [5.233, 8.862, 24.954], [1.543, 8.738, 21.398], [9.337, 3.613, 24.53], [3.922, 8.821, 17.981], [1.418, 5.368, 23.427], [4.093, 8.813, 21.424], [8.721, 0.992, 16.837], [1.673, 5.525, 21.303], [1.422, 1.866, 23.426], [0.301, 7.117, 23.137], [5.777, 7.497, 19.711], [6.672, 1.864, 23.434], [1.802, 7.38, 16.295], [9.694, 0.224, 20.064], [0.455, 9.056, 19.82], [7.62, 7.019, 20.446], [5.557, 3.615, 23.142], [6.764, 5.384, 21.339], [1.421, 8.866, 23.425], [0.306, 0.115, 23.136], [10.483, 5.365, 24.952], [5.23, 5.365, 24.955], [9.033, 2.798, 19.303], [2.566, 3.676, 20.803], [9.335, 7.114, 24.529], [8.083, 0.108, 22.949], [4.021, 1.782, 21.274], [1.098, 1.901, 17.553], [1.946, 0.049, 19.23], [7.622, 0.094, 20.439], [2.83, 3.616, 22.945], [9.34, 0.112, 24.528], [8.043, 5.366, 24.903], [8.046, 1.866, 24.904], [7.297, 2.732, 17.382], [2.79, 5.37, 24.898], [4.877, 6.281, 17.41], [7.719, 9.314, 18.591], [6.67, 8.864, 23.432], [2.825, 7.124, 22.943], [0.304, 3.616, 23.137], [2.793, 1.867, 24.898], [4.082, 7.116, 24.527], [5.233, 1.864, 24.955], [3.033, 7.234, 20.822], [4.483, 0.479, 13.929], [8.043, 8.864, 24.905], [5.934, 7.914, 17.855], [6.955, 1.218, 18.73], [2.614, 4.848, 17.067], [1.056, 3.921, 19.432], [5.994, 0.175, 14.977], [0.076, 9.428, 17.75], [3.685, 3.201, 19.194], [3.072, 10.365, 17.79], [5.488, 0.041, 20.283], [6.818, 6.695, 12.734], [1.672, 7.374, 19.307], [1.344, 2.195, 15.74], [6.683, 6.882, 15.357], [5.25, 3.605, 17.181], [7.642, 6.752, 18.128], [6.411, 1.726, 15.759], [3.478, 1.752, 13.255], [7.32, 10.288, 13.989], [1.052, 5.92, 15.845], [4.332, 1.062, 18.006], [8.9, 9.767, 17.262], [4.112, 4.761, 17.992], [0.671, 3.838, 15.647], [4.639, 5.829, 14.01], [2.037, 5.691, 14.233], [3.743, 5.528, 19.776], [6.526, 3.68, 19.259], [10.375, 5.834, 17.486], [4.205, 0.021, 21.535], [2.063, 1.316, 12.358], [8.633, 8.573, 16.025]]}, "structure_after_r2SCAN": {"cell_angstrom": [10.5, 10.5, 30.0], "elements": "O Si Si Si O O O Si O O O Si Si O Si O Si Si Si O Si O O Si O O O Si Si O O O O O Si O O Si O O Si O O O O Si O O Si O O O O Si O Si O O O Si Si O O Si O O O O O O O O Hf O O Hf O O O O Hf O O Hf Hf O Hf O O O Hf O Hf O O O O O Hf O Hf O O O Hf O O Hf O O Hf Hf O O Hf O O O O Hf Hf O O O O Hf O Hf O O Hf O O O Hf O O O Hf O Hf O O Hf O O O W O O W O O O W O O O O Ge O W O W W O O O O O O Ge O O", "tags": "111000111110010001101110010110011100010110000011001010110000011100100001212122111212211222111112212121112212111121222211221111222212112222221121111111111111111111111111111111", "positions_angstrom": [[4.324, 2.612, 12.081], [4.253, 4.031, 11.308], [6.376, 7.425, 9.009], [1.159, 3.825, 5.833], [6.919, 7.622, 5.849], [6.469, 1.469, 6.07], [10.015, 4.155, 9.771], [8.807, 3.59, 10.733], [10.198, 10.448, 12.339], [7.814, 0.434, 11.006], [4.872, 8.684, 13.43], [8.874, 3.632, 6.159], [10.361, 4.846, 8.334], [2.223, 9.464, 12.987], [3.841, 4.795, 5.637], [1.033, 4.197, 7.42], [7.846, 0.888, 6.748], [7.168, 1.226, 9.731], [4.71, 9.956, 9.746], [4.77, 3.497, 5.238], [6.907, 5.732, 11.554], [10.012, 0.95, 9.917], [9.711, 6.982, 14.603], [8.081, 8.376, 6.733], [1.217, 0.791, 8.07], [8.237, 4.829, 11.615], [1.856, 8.238, 7.251], [5.617, 7.275, 13.858], [0.556, 10.439, 9.252], [8.982, 2.022, 6.452], [10.392, 9.069, 8.703], [2.47, 3.11, 14.421], [5.498, 8.551, 9.732], [5.627, 4.774, 11.593], [2.26, 1.358, 6.967], [3.602, 4.779, 7.236], [3.718, 9.927, 8.461], [9.312, 0.925, 11.392], [2.317, 4.683, 5.045], [7.584, 2.811, 9.924], [3.626, 8.88, 12.384], [7.567, 8.204, 8.292], [1.594, 2.268, 5.819], [10.159, 4.002, 5.207], [4.715, 6.122, 5.316], [6.066, 3.047, 6.121], [3.019, 4.818, 12.003], [5.59, 0.824, 9.696], [0.318, 7.854, 7.726], [0.245, 6.421, 8.5], [1.516, 10.001, 10.492], [8.157, 9.908, 6.192], [1.89, 0.915, 15.773], [4.162, 3.597, 8.179], [9.351, 2.494, 11.803], [3.096, 6.124, 12.943], [7.372, 3.883, 5.597], [3.384, 2.216, 7.78], [7.768, 0.681, 8.333], [3.17, 9.232, 7.084], [5.41, 7.195, 6.325], [3.998, 3.904, 9.732], [6.951, 6.443, 10.117], [1.305, 10.421, 12.052], [5.585, 6.609, 7.84], [2.811, 0.039, 6.191], [4.041, 9.92, 11.224], [9.612, 7.793, 6.606], [8.996, 4.578, 7.481], [4.389, 8.449, 6.393], [5.712, 3.369, 7.693], [3.246, 7.375, 11.906], [3.613, 0.974, 24.081], [6.095, 10.353, 16.096], [5.085, 0.976, 22.696], [-0.244, 2.873, 19.009], [2.32, 9.732, 24.453], [7.605, 7.974, 22.502], [-0.274, 1.96, 14.475], [9.241, 8.472, 19.61], [8.217, 6.936, 16.056], [7.608, 4.475, 22.503], [7.834, 5.042, 16.17], [3.613, 4.475, 24.084], [6.197, 6.228, 22.987], [6.832, 9.704, 20.896], [-0.139, 6.685, 19.109], [5.08, 7.976, 22.694], [10.014, 2.724, 24.504], [10.013, 9.726, 24.506], [4.838, 2.783, 19.13], [0.862, 2.918, 20.758], [7.36, 4.638, 20.319], [6.494, 2.761, 20.844], [8.673, 6.115, 20.012], [2.359, 0.976, 22.495], [4.761, 9.724, 24.509], [1.092, 9.576, 20.964], [8.865, 4.475, 24.084], [3.702, 9.552, 17.166], [0.946, 6.229, 22.982], [3.641, 9.648, 20.971], [8.209, 1.726, 16.324], [1.208, 6.384, 20.856], [0.95, 2.727, 22.98], [-0.171, 7.978, 22.691], [5.411, 8.343, 19.194], [6.2, 2.725, 22.989], [1.47, 8.12, 15.758], [9.294, 1.104, 19.732], [0.031, 9.931, 19.38], [7.218, 7.887, 20.019], [5.085, 4.476, 22.697], [6.288, 6.263, 20.889], [0.949, 9.728, 22.979], [-0.166, 0.977, 22.69], [10.011, 6.226, 24.506], [4.758, 6.226, 24.51], [8.494, 3.673, 18.821], [2.127, 4.49, 20.359], [8.863, 7.976, 24.083], [7.611, 0.969, 22.503], [3.568, 2.626, 20.815], [0.532, 2.608, 17.208], [1.77, 0.619, 18.78], [7.195, 0.94, 20.021], [2.357, 4.478, 22.5], [8.868, 0.973, 24.083], [7.571, 6.228, 24.457], [7.574, 2.728, 24.458], [6.898, 3.571, 17.006], [2.317, 6.231, 24.453], [4.45, 6.999, 17.063], [7.458, 10.1, 18.281], [6.198, 9.726, 22.987], [2.353, 7.985, 22.497], [-0.168, 4.478, 22.691], [2.321, 2.728, 24.452], [3.61, 7.977, 24.082], [4.761, 2.725, 24.509], [2.579, 8.07, 20.389], [4.163, 0.866, 14.062], [7.571, 9.725, 24.46], [5.639, 8.577, 17.32], [6.524, 2.015, 18.298], [2.193, 5.592, 16.648], [0.594, 4.755, 19.029], [5.872, 1.038, 14.741], [-0.401, 10.359, 17.366], [3.164, 3.93, 18.715], [2.761, 11.05, 17.264], [5.035, 0.871, 19.853], [6.746, 6.792, 12.777], [1.266, 8.226, 18.86], [0.837, 2.85, 15.386], [6.338, 7.5, 15.282], [4.829, 4.348, 16.766], [7.372, 7.506, 17.804], [6.07, 2.72, 15.268], [3.143, 2.042, 13.216], [7.042, 11.224, 13.554], [0.768, 6.607, 15.414], [3.957, 1.832, 17.417], [8.424, 10.509, 16.789], [3.686, 5.483, 17.597], [0.254, 4.514, 15.265], [4.421, 6.16, 13.898], [1.79, 6.197, 13.877], [3.29, 6.261, 19.388], [5.984, 4.507, 18.857], [10.086, 6.63, 17.091], [3.737, 0.863, 21.087], [1.831, 1.439, 12.284], [8.411, 9.174, 15.636]]}, "run_times": ["melt and quench of 2 cells with the learned potential PET-MAD, 64 runs (174 atoms): 2,269 to 6,109 s each on 4 vCPUs (AMD EPYC, Intel Xeon).", "r²SCAN relaxation, 127 runs (174 atoms): 127 to 1,361 s each on 16 vCPUs (AMD EPYC, Intel Xeon).", "HSE06 single point, 4 runs (174 atoms): 421 to 807 s each on 16 vCPUs (AMD EPYC, Intel Xeon)."]}